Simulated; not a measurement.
{"formula": "Na2BeF4", "space_group": "P2_1/c", "property": "Seebeck coefficient against doping and temperature", "of": {"carriers": "electrons"}, "method": {"name": "Boltzmann equation at a constant relaxation time, on HSE06's bands with spin–orbit coupling, as our own script fitted them to its levels and r²SCAN's", "program": "The DFT code and BoltzTraP2 26.3.1", "known_error": "In our only tests with gaps over 1 eV in r²SCAN, on three oxides and TiCoSb, whose gaps reach 2.2 eV, it fell short of all 14 measured coefficients, typically by a third."}, "notes": ["BoltzTraP2 interpolated the bands from 92 k-points that symmetry leaves distinct, and misses further points near the edges by about 1 meV.", "Each mass is that of one parabolic band with as many electrons and the same conductivity or Seebeck coefficient.", "The values without an axis are for grains of all orientations side by side. In so low a symmetry the axes are the conductivity's principal ones, which are found anew at each doping and temperature.", "While one sign of carrier conducts, the coefficient depends on how the relaxation time changes with energy, and not on its length. The second set of values has scattering in proportion to the density of states, which in doped crystals missed measurements by more, nearly always falling short, and sometimes had the wrong sign.", "The highest power factor is sought among the dopings of 10¹⁷ to 10²¹ per cm³ that give the coefficient the carriers' own sign, and leave the Fermi level within 0.5 eV of the gap.", "Doping only moves the Fermi level in the static crystal's bands, which is crude at 10²¹ per cm³. Phonon drag and polarons are left out, and whether the crystal can be so doped or so heated isn't calculated.", "The remaining notes are on the crystal's structure and ground state.", "The gap of a halide in r²SCAN is typically 25 to 35% too narrow, by our tests."], "caution": "Some of these results are doubtful; see the notes after them.", "values": {"net_doping_per_cm3": [1e+18, 1e+19, 1e+20, 1e+21], "seebeck_coefficient_microvolt_per_K": {"300 K": [-433, -240, -83, null], "600 K": [-522, -326, -145, null], "900 K": [-575, -378, -190, null]}, "seebeck_coefficient_with_scattering_by_density_of_states_microvolt_per_K": {"300 K": [-384, -196, -58, null], "600 K": [-476, -281, -109, null], "900 K": [-529, -332, -149, null]}, "seebeck_coefficient_by_axis_microvolt_per_K": {"best conducting": {"300 K": [-432, -239, -83, null], "600 K": [-522, -326, -145, null], "900 K": [-575, -378, -190, null]}, "second": {"300 K": [-433, -240, -82, null], "600 K": [-522, -326, -145, null], "900 K": [-575, -377, -192, null]}, "third": {"300 K": [-433, -240, -84, null], "600 K": [-522, -326, -145, null], "900 K": [-576, -379, -189, null]}}, "conductivity_over_relaxation_time_1e18_per_ohm_m_s": {"300 K": [0.045, 0.45, 4.4, null], "600 K": [0.044, 0.44, 4.4, null], "900 K": [0.044, 0.44, 4.4, null]}, "conductivity_over_relaxation_time_by_axis_1e18_per_ohm_m_s": {"best conducting": {"300 K": [0.045, 0.45, 4.5, null], "600 K": [0.045, 0.44, 4.4, null], "900 K": [0.044, 0.44, 4.4, null]}, "second": {"300 K": [0.045, 0.45, 4.5, null], "600 K": [0.044, 0.44, 4.4, null], "900 K": [0.044, 0.44, 4.4, null]}, "third": {"300 K": [0.045, 0.45, 4.4, null], "600 K": [0.044, 0.44, 4.4, null], "900 K": [0.044, 0.44, 4.4, null]}}, "fermi_level_above_the_conduction_band_bottom_eV": {"300 K": [-0.06, 0.0, 0.12, null], "600 K": [-0.18, -0.06, 0.1, null], "900 K": [-0.32, -0.14, 0.07, null]}, "conductivity_mass_in_electron_masses": {"300 K": [0.63, 0.63, 0.63, null], "600 K": [0.63, 0.63, 0.64, null], "900 K": [0.64, 0.64, 0.65, null]}, "seebeck_mass_in_electron_masses": {"300 K": [0.62, 0.62, 0.63, null], "600 K": [0.63, 0.63, 0.63, null], "900 K": [0.63, 0.63, 0.63, null]}, "highest_power_factor_over_relaxation_time_1e10_W_per_m_K2_s": {"300 K": 3.3, "600 K": 9.3, "900 K": 17}, "doping_at_that_power_factor_per_cm3": {"300 K": 4e+19, "600 K": 1e+20, "900 K": 3e+20}, "seebeck_coefficient_at_that_power_factor_microvolt_per_K": {"300 K": -130, "600 K": -132, "900 K": -122}, "gap_of_these_bands_eV": 9.21}, "structure": {"cell": {"a": 5.533, "b": 7.926, "c": 8.773, "beta": 118.44}, "sites": [["Na", "4e", 0.0865, 0.1562, 0.3735], ["Na", "4e", 0.3531, 0.0137, 0.1338], ["Be", "4e", 0.2544, 0.6952, 0.9621], ["F", "4e", 0.0154, 0.6821, 0.433], ["F", "4e", 0.1743, 0.6067, 0.7896], ["F", "4e", 0.2876, 0.5644, 0.1015], ["F", "4e", 0.4818, 0.1957, 0.9777]], "relaxed_in": "r²SCAN", "starting_structure": "a measured one from the Crystallography Open Database"}, "ground_state": {"method": "r²SCAN", "program": "dft", "energy_above_hull_meV_per_atom": 0, "magnetic_order": "none"}, "notes_on_the_results": {"notes": ["The bands are r²SCAN's, corrected by a fit to HSE06's own levels at 36 k-points. Near the edges the fit misses a point that is left out of it by about 1 meV, on average.", "The bands have a gap of 9.21 eV, against a gap of 7.80 eV in r²SCAN with spin–orbit coupling.", "Within 0.3 eV of their bottom, the conduction bands have minima at Γ (one valley).", "A null Seebeck coefficient at one doping is where the Fermi level would lie over 0.5 eV beyond the gap, which wasn't calculated."]}, "run_times": {"this_property": ["r²SCAN+SOC single point with band energies, 4 runs (28 atoms, 36 k-points): from 9 s (bands at 5 k-points) to 28 s (bands at 65 k-points) on 16 vCPUs, summing to 85 s.", "Gaussian-process model of a hybrid's correction to the bands, 3 runs: 1 s each on 4 vCPUs (AMD EPYC), summing to 3 s.", "HSE06+SOC single point with band energies, 3 runs (28 atoms, 12 k-points, light settings): from 68 s (bands at 12 k-points) to 98 s (bands at 9 k-points) on 32 vCPUs, summing to 4.4 min.", "BoltzTraP2, band interpolation and Boltzmann transport (28 atoms, 30 bands, 92 irreducible k-points): 7 s on 4 vCPUs (AMD EPYC).", "BoltzTraP2, band interpolation and search for valleys (28 atoms, 30 bands, 92 irreducible k-points): 2 s on 4 vCPUs (AMD EPYC).", "Together these used 2.7 vCPU-hours."]}}